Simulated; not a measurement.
{"formula": "La6RuI10", "space_group": "P-1", "property": "Mössbauer parameters", "of": {"nucleus": "99Ru"}, "method": {"name": "r²SCAN+rVV10", "program": "dft", "known_error": "In our tests its isomer shifts missed 11 measured ones by 0.06 mm/s on average, of a range of 1.9."}, "notes": ["The parameters are for atoms at rest. Velocities are for the γ ray of 89.4 keV. The coupling is eQVzz, for the excited level's tabulated quadrupole moment Q of +231 mb (Stone, IAEA, INDC(NDS)-0833, 2021).", "The isomer shift is against Ru metal, from the density at the nucleus by a straight line that is fitted to the measured shifts of 11 sites. Four of those are complex ions, which we calculated in salts of our own choice. We haven't compared this nucleus's calculated couplings with measured ones.", "Spin–orbit coupling is left out, which can move the gradients at and beside I. In our tests it moved some heavy elements' by next to nothing, and Bi's in Bi₂Se₃ by over half."], "caution": "The crystal's structure or ground state is in some doubt; see the notes after the results.", "values": {"sites": {"Ru": {"isomer_shift_mm_per_s": 0.5, "quadrupole_coupling_mm_per_s": 2.55, "Vzz_1e21_V_per_m2": 33.0, "asymmetry": 0.05, "Vzz_axis": "towards a neighbouring La"}}}, "structure": {"cell": {"a": 8.054, "b": 9.826, "c": 10.128, "alpha": 108.76, "beta": 106.29, "gamma": 97.31}, "sites": [["La", "2i", 0.0238, 0.9016, 0.6961], ["La", "2i", 0.1092, 0.7701, 0.0365], ["La", "2i", 0.3739, 0.1875, 0.1404], ["Ru", "1a", 0, 0, 0], ["I", "2i", 0.0896, 0.8162, 0.3673], ["I", "2i", 0.1913, 0.6282, 0.7254], ["I", "2i", 0.2717, 0.4712, 0.0863], ["I", "2i", 0.3799, 0.2787, 0.4723], ["I", "2i", 0.452, 0.0897, 0.8161]], "relaxed_in": "r²SCAN+rVV10", "starting_structure": "a guess, made by putting other elements into another crystal's structure, and relaxing or resizing it with learned potentials"}, "ground_state": {"method": "r²SCAN+rVV10", "program": "dft", "energy_above_hull_meV_per_atom": 12, "magnetic_order": "none"}, "notes_on_the_results": {"notes": ["By Löwdin's projections, Ru's d orbitals hold 7.29 electrons, and dxy + dx²−y² − (dxz + dyz)/2 − dz² is +0.03, with z along the axis of Vzz. These counts move charge from anions to cations, so they compare only between sites with like neighbours, and to about 0.03 electron. A positive imbalance makes Vzz more positive, but uneven p orbitals, which aren't counted, often outweigh it.", "The remaining notes are on the crystal's structure and ground state.", "In r²SCAN+rVV10, a gap as narrow as this crystal's is often half the real one, or less."]}, "run_times": {"this_property": ["r²SCAN+rVV10 single point with electric field gradients (17 atoms, 80 k-points): 48 s on 16 vCPUs (Intel Xeon).", "r²SCAN+rVV10 single point (17 atoms, 80 k-points): 4.5 min on 16 vCPUs (Intel Xeon).", "Together these used 86 vCPU-minutes."]}}